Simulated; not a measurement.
{"formula": "Ce6Mg23Sn", "space_group": "Fm-3m", "property": "a calculation that gave no result", "of": {"calculation": "magnetocrystalline anisotropy", "settings": {"functional": "r2SCAN", "self-consistent": false}}, "method": {"name": "magnetocrystalline anisotropy, for the crystal as relaxed in r²SCAN", "program": "dft"}, "notes": ["The remaining notes are on the crystal's structure and ground state.", "r²SCAN leaves the 4f electron of trivalent Ce at the Fermi level, which can make an insulator a metal. A partly filled 4f shell has several states in r²SCAN, and a calculation can end in one that is up to 0.1 eV per atom above the lowest.", "r²SCAN can give a metal moments that are too large, or that the real one lacks, and can choose the wrong order."], "caution": "The crystal's structure or ground state is in some doubt; see the notes after the results.", "structure": {"cell": {"a": 14.632}, "sites": [["Ce", "24e", 0.2837, 0, 0], ["Mg", "4a", 0, 0, 0], ["Mg", "24d", 0, 0.25, 0.25], ["Mg", "32f", 0.1234, 0.1234, 0.1234], ["Mg", "32f", 0.33, 0.33, 0.33], ["Sn", "4b", 0.5, 0.5, 0.5]], "relaxed_in": "r²SCAN", "starting_structure": "a measured one from the Crystallography Open Database"}, "ground_state": {"method": "r²SCAN", "program": "dft", "energy_above_hull_meV_per_atom": 0, "magnetic_order": "ferrimagnetic", "kind_of_order_is_decided_in_this_method": false}, "notes_on_the_results": {"notes": ["The anisotropy is not settled, since the spins' response to spin–orbit coupling could not be solved.", "The remaining notes are on the crystal's structure and ground state.", "The magnetic order is undecided, since the lowest states are too close to rank with confidence.", "A further run with spin–orbit coupling ended with markedly other moments than the ground state's, which may or may not be the coupling's doing."]}, "run_times": {"this_calculation": ["r²SCAN single point with force-theorem magnetic anisotropy, stopped by an error (30 atoms, 4×4×4 k-mesh, spin-polarised): 29 min on 16 vCPUs (AMD EPYC)."]}}